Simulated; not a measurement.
{"formula": "AcTiO2N", "space_group": "P2_1", "property": "electric field gradients and quadrupole couplings", "method": {"name": "r²SCAN", "program": "dft", "known_error": "In our tests on 74 crystals, 83 quadrupole couplings of various elements lay typically 10% from the measured ones, and within 25% four times in five, though small ones can be far off."}, "notes": ["The gradients are for atoms at rest. Vzz is the tensor's principal value of largest size. A coupling is the size of eQVzz/h, for the isotope's tabulated quadrupole moment Q (Stone, IAEA, INDC(NDS)-0833, 2021). A site's number counts its element's sites in the structure's order.", "We haven't compared a gradient at Ac1 and Ac2 with measurement, so the known error doesn't cover it.", "The values leave out spin–orbit coupling.", "The remaining notes are on the crystal's structure and ground state.", "The gap in r²SCAN is typically 20 to 30% too narrow, by our tests."], "caution": "Some of these results are doubtful; see the notes after them.", "structure": {"cell": {"a": 5.651, "b": 5.646, "c": 8.092, "beta": 90.2}, "sites": [["Ac", "2a", 0.2444, 0, 0.2567], ["Ac", "2a", 0.2474, 0.0023, 0.7426], ["Ti", "2a", 0.2502, 0.4989, 0.0169], ["Ti", "2a", 0.2678, 0.5042, 0.4989], ["O", "2a", 0.0274, 0.2048, 0.495], ["O", "2a", 0.0334, 0.774, 0.9944], ["O", "2a", 0.2404, 0.4767, 0.7502], ["O", "2a", 0.4671, 0.208, 0.0054], ["N", "2a", 0.2467, 0.501, 0.2443], ["N", "2a", 0.4763, 0.7621, 0.5047]], "relaxed_in": "r²SCAN", "starting_structure": "a guess, made by putting other elements into another crystal's structure, and relaxing or resizing it with learned potentials"}, "values": {"sites": {"Ac1": {"Vzz_1e21_V_per_m2": 10.1, "asymmetry": 0.84}, "Ac2": {"Vzz_1e21_V_per_m2": -9.44, "asymmetry": 0.93}, "Ti1": {"Vzz_1e21_V_per_m2": -4.99, "asymmetry": 0.03, "isotope": "49Ti", "quadrupole_coupling_size_MHz": 29.8, "highest_NQR_line_MHz": 6.39}, "Ti2": {"Vzz_1e21_V_per_m2": 2.52, "asymmetry": 0.28, "isotope": "49Ti", "quadrupole_coupling_size_MHz": 15.1, "highest_NQR_line_MHz": 3.21}, "O1": {"Vzz_1e21_V_per_m2": 1.04, "asymmetry": 0.93, "isotope": "17O", "quadrupole_coupling_size_MHz": 0.645, "highest_NQR_line_MHz": 0.173}, "O2": {"Vzz_1e21_V_per_m2": -2.08, "asymmetry": 0.85, "isotope": "17O", "quadrupole_coupling_size_MHz": 1.29, "highest_NQR_line_MHz": 0.35}, "O3": {"Vzz_1e21_V_per_m2": 1.08, "asymmetry": 0.22, "isotope": "17O", "quadrupole_coupling_size_MHz": 0.668, "highest_NQR_line_MHz": 0.199}, "O4": {"Vzz_1e21_V_per_m2": 1.96, "asymmetry": 0.93, "isotope": "17O", "quadrupole_coupling_size_MHz": 1.21, "highest_NQR_line_MHz": 0.324}, "N1": {"Vzz_1e21_V_per_m2": -2.38, "asymmetry": 0.03, "Vzz_axis": "along c (towards a neighbouring Ti)", "isotope": "14N", "quadrupole_coupling_size_MHz": 1.18, "highest_NQR_line_MHz": 0.892}, "N2": {"Vzz_1e21_V_per_m2": -2.46, "asymmetry": 0.38, "Vzz_axis": "towards a neighbouring Ti", "isotope": "14N", "quadrupole_coupling_size_MHz": 1.22, "highest_NQR_line_MHz": 1.03}}}, "ground_state": {"method": "r²SCAN", "program": "dft", "energy_above_hull_meV_per_atom": 0, "magnetic_order": "none"}, "notes_on_the_results": {"notes": ["By Löwdin's projections, N1's p orbital along the axis of Vzz holds 1.40 electrons, and the two across it 1.35 each on average; N2's p orbital along the axis of Vzz holds 1.40 electrons, and the two across it 1.35 each on average. These counts move charge from anions to cations, so they compare only between sites with like neighbours, and to about 0.03 electron. In our tests an imbalance of under 0.2 electron followed the gradient poorly.", "Where the asymmetry is near 1, Vzz's sign and axis say little."]}, "run_times": {"this_property": ["r²SCAN single point with electric field gradients (20 atoms, 150 k-points): 33 s on 16 vCPUs (Intel Xeon).", "r²SCAN single point (20 atoms, 150 k-points): 37 s on 16 vCPUs (Intel Xeon).", "Together these used 19 vCPU-minutes."]}}